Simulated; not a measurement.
{"formula": "Ba2GeTe2S2", "space_group": "P2_1/m", "property": "surface energy and band edges", "of": {"face": "(0 0 1)", "termination": "Ba, with Te at 0.39 Å and 2 S at 1.73 Å beneath it as cut"}, "method": {"name": "r²SCAN+rVV10 on a slab, with HSE06 for the band edges that are marked so", "program": "dft", "known_error": "In our tests on ten faces, ionisation energies were on average 0.4 eV off in HSE06 and 0.8 in r²SCAN, and up to 1.1 and 1.7 too low (MgO), and seven faces' affinities 0.3 and 0.4 eV off on average, and up to 0.9 and 1.2; the surface energy is untested."}, "notes": ["The cut breaks 7.8 Ba–S (3.24 Å) and 3.9 Ba–Te (3.61 Å) bonds per nm², for the two new faces together.", "The slab is bare and stoichiometric. A learned potential (PET-OMat) chose its cut and starting positions, from which r²SCAN+rVV10 relaxed it, with its middle held. A reconstruction may have been missed.", "The remaining notes are on the crystal's structure and ground state.", "Without spin–orbit coupling, a narrow gap in r²SCAN+rVV10 of a compound of Sb, Te, Hg or Tl can be too wide as well as too narrow.", "With spin–orbit coupling a gap in r²SCAN+rVV10 is usually too narrow, so it needn't be nearer the real one than the gap without."], "values": {"surface_energy_J_per_m2": 0.48, "ionisation_energy_eV": 3.7, "electron_affinity_eV": 2.55, "ionisation_energy_hse06_eV": 3.93, "electron_affinity_hse06_eV": 2.32, "gap_at_face_eV": 1.15, "tensile_surface_stress_averaged_over_directions_N_per_m": 0.2, "outer_atoms_move_out_from_slab_middle_A": {"Ba": -0.36}}, "structure": {"cell": {"a": 7.319, "b": 7.034, "c": 9.111, "beta": 108.2}, "sites": [["Ba", "2e", 0.2117, 0.25, 0.0529], ["Ba", "2e", 0.2097, 0.25, 0.5521], ["Ge", "2e", 0.7841, 0.25, 0.1963], ["Te", "2e", 0.6121, 0.25, 0.4032], ["Te", "2e", 0.6139, 0.25, 0.9036], ["S", "4f", 0.0144, 0.504, 0.7519]], "relaxed_in": "r²SCAN+rVV10", "starting_structure": "a calculated one from the Open Quantum Materials Database", "slab": {"atoms": 42, "thickness_A": 26.0, "surface_cell": {"a": 7.03, "b": 7.32, "gamma": 90.0}}}, "ground_state": {"method": "r²SCAN+rVV10", "program": "dft", "energy_above_hull_meV_per_atom": 0, "magnetic_order": "none"}, "notes_on_the_results": {"notes": ["The values leave out spin–orbit coupling, which takes the crystal's gap from 1.15 to 1.05 eV, and can move both band edges."]}, "run_times": {"this_property": ["The learned potential PET-OMat, first guess at the structure, which DFT may not use (14 atoms): 14 s on 4 vCPUs (AMD EPYC).", "The learned potential PET-OMat, screening and relaxations of candidate slabs, 3 runs (at most 128 atoms): from 44 s (1 face) to 4.6 min (13 faces) on 16 vCPUs (AMD EPYC), summing to 6.4 min.", "r²SCAN+rVV10 relaxation in a fixed cell, 6 runs (cell with vacuum): from 25 s (28 atoms, 9 k-points, 5 steps) to 2.2 min (112 atoms, 3 k-points, 6 steps) on 16 vCPUs (AMD EPYC), summing to 5.9 min.", "r²SCAN+rVV10 single point, 7 runs (cell with vacuum): from 16 s (28 atoms, 9 k-points) to 78 s (112 atoms, 3 k-points) on 16 vCPUs (AMD EPYC), summing to 3.9 min.", "r²SCAN+rVV10 single point, 2 runs (28 atoms, 4 k-points, cell with vacuum): 27 to 35 s each on 4 vCPUs.", "r²SCAN+rVV10 single point, 3 runs (14 atoms): from 9 s (3×3×3 k-mesh) to 24 s (33 k-points) on 4 vCPUs (Intel Xeon), summing to 49 s.", "r²SCAN+rVV10 single point with band energies, 3 runs (cell with vacuum): from 42 s (42 atoms, 9 k-points, bands at 16 k-points) to 3.7 min (112 atoms, 3 k-points, bands at 10 k-points) on 16 vCPUs (AMD EPYC), summing to 5.1 min.", "r²SCAN+rVV10 single point with band energies, 2 runs (14 atoms, bands at 1 k-point): 13 s (3×3×3 k-mesh) and 16 s (36 k-points) on 4 vCPUs (AMD EPYC).", "HSE06 single point with band energies (14 atoms, 36 k-points, bands at 2 k-points): 25 s on 32 vCPUs (AMD EPYC).", "HSE06 single point, 3 runs (cell with vacuum): from 46 s (28 atoms, 4 k-points) to 3.5 min (70 atoms, 2 k-points) on 16 vCPUs (AMD EPYC), summing to 5.2 min.", "Together these used 7.5 vCPU-hours.", "These runs were for 3 cuts of its faces together."]}}